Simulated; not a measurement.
{"formula": "V5Mo4Mn", "space_group": "P4/mmm", "property": "magnetic moments under pressure", "method": {"name": "r²SCAN, from cells of slightly less and more volume with the shape and atoms relaxed, at 0 K", "program": "dft", "known_error": "In our tests of r²SCAN on three strongly magnetic metals, the net moment's fall with pressure was within 12% of the measured one in two of them, but three times too small in YFe₂, and in 29 crystals whose d ln m/d ln V was 1 or more, another meta-GGA found no magnetic order in half, and typically differed by a factor of two in the rest."}, "notes": ["The remaining notes are on the crystal's structure and ground state.", "r²SCAN can give a metal moments that are too large, or that the real one lacks, and can choose the wrong order."], "structure": {"cell": {"a": 3.05, "c": 15.211}, "sites": [["V", "1a", 0, 0, 0], ["V", "2g", 0, 0, 0.2016], ["V", "2g", 0, 0, 0.4015], ["Mo", "2h", 0.5, 0.5, 0.1007], ["Mo", "2h", 0.5, 0.5, 0.3024], ["Mn", "1d", 0.5, 0.5, 0.5]], "relaxed_in": "r²SCAN", "starting_structure": "a calculated one from the Alexandria database"}, "values": {"log_moment_slope_with_log_volume": 3.23, "hydrostatic_bulk_modulus_GPa": 187}, "ground_state": {"method": "r²SCAN", "program": "dft", "energy_above_hull_meV_per_atom": 22, "magnetic_order": "ferrimagnetic"}, "notes_on_the_results": {"notes": ["With 2% less and more volume (steps of 0.02 in ln V), and the shape and atoms relaxed, in the same magnetic order, the pressure changes by +3.89 and −3.60 GPa, which is a bulk modulus of 187 GPa. Each 1% of volume changes a by 0.33% and c by 0.34%.", "The integral of the spin density's size, which is 0.72 μB per atom, changes by −6.73% when squeezed and by +6.19% when stretched, so d ln m/d ln V is 3.23. The net moment changes by −0.032 and +0.020 μB per formula unit."]}, "run_times": {"this_property": ["r²SCAN relaxation in a fixed cell, 5 runs (10 atoms, 676 k-points, spin-polarised): from 20 s (1 step) to 39 s (4 steps) on 16 vCPUs (AMD EPYC), summing to 2.4 min."]}}